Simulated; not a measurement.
{"formula": "La4In", "space_group": "I4/m", "property": "optical response and colour of a metal", "method": {"name": "r²SCAN", "program": "dft", "known_error": "In our tests on 21 metals, its reflectance near 633 nm missed the measured one by 4 percentage points in the median, but by 19 to 28 in copper, TiN and AuAl₂, and in an earlier test by 38 in VN."}, "notes": ["The spectrum is that of independent particles, without local fields or spin–orbit coupling. The free electrons' damping isn't calculated, but taken as 0.1 eV. The transitions between bands are smeared by 0.1 eV, and their lifetimes, which would smooth peaks and dips, are left out.", "A reflectance is a flat surface's at normal incidence, and the colour is that of its mirror reflection in daylight. They and ε are means over polarisations. The film is free-standing and has that mean ε, and the sunlight is AM1.5G. The sphere is far smaller than the wavelength, and a value for a range is a mean over photon energy.", "r²SCAN misplaces the f levels of La, so the transitions from or to them are unreliable.", "The lowest plasmon is taken as the first energy at which ε₁ rises through zero with an ε₂ under 2, or under 5 if that zero is sharp. The strongest peak of energy loss can lie far higher. Over 8 eV ε₁ often grazes zero, so the plasmon can be many eV wide, and another zero could have counted. Its energy hasn't been tested against measurement."], "structure": {"cell": {"a": 8.18, "c": 4.969}, "sites": [["La", "8h", 0.2003, 0.3817, 0], ["In", "2a", 0, 0, 0]], "relaxed_in": "r²SCAN", "starting_structure": "a calculated one from the Alexandria database"}, "values": {"unscreened_plasma_energy_of_free_electrons_eV": 3.27, "least_unscreened_plasma_energy_over_polarisations_eV": 2.93, "polarisation_of_plasmon_and_onset": "along c", "lowest_plasmon_eV": 10.25, "interband_onset_eV": null, "reflectance_percent": {"450 nm": 68, "550 nm": 70, "633 nm": 68, "650 nm": 68}, "permittivity_at_633_nm": {"ε1": -13, "ε2": 25}, "interband_ε2": {"0.5 eV": 85, "0.75 eV": 69, "1 eV": 55, "1.25 eV": 45, "1.5 eV": 39, "2 eV": 24, "3 eV": 8.7, "5 eV": 4.3}, "plasmonic_quality_−ε1/ε2_at_633_nm": 0.52, "colour_CIELAB": {"L*": 87, "a*": -2, "b*": 1, "C*": 2}, "sunlight_absorbed_by_an_opaque_piece_percent": 31, "daylight_through_a_10_nm_film_percent": 18, "width_of_hyperbolic_range_eV": 0.0, "absorption_of_a_small_sphere_in_water_um2_per_um3": {"400 to 700 nm": 15, "700 to 1350 nm": 3.5}, "mean_interband_ε2_from_800_to_2500_nm": 57}, "ground_state": {"method": "r²SCAN", "program": "dft", "energy_above_hull_meV_per_atom": 25, "magnetic_order": "none"}, "notes_on_the_results": {"notes": ["The free electrons' plasma energy is 3.27 eV (2.9 across c and 3.8 along c). The plasmon is given for light polarised along c, where the crystal conducts best. With the transitions between bands, the lowest plasmon lies at 10.25 eV, where that polarisation's ε₁ rises through zero and ε₂, with the free electrons' part, is 0.47.", "For light polarised along c, the ε₂ of the transitions between bands is already over 1 at 0.3 eV, the lowest energy that is looked at, so no onset is given. A clear window, in which it stays under 1 just above the plasmon, is looked for only where the plasmon lies under 5 eV.", "At 633 nm, depending on the polarisation, it reflects 71% across c and 63% along c, a contrast of 8 points.", "The absorption of a small sphere of it in water has no strong, clear peak between 0.5 and 5 eV, but rises to 125 μm² per μm³ by 5 eV. The sphere's plasmon needs ε₁ near −3.5 and a small ε₂.", "From 0.50 eV to 0.85 eV, ε₁ is negative for one polarisation and positive for another. But to count as hyperbolic it has to be larger in size than ε₂ in both, and no such range is 0.05 eV wide. Within that stretch it comes nearest at 0.65 eV, where ε is 9.1 + 78i across c and −34 + 77i along c."]}, "run_times": {"this_property": ["r²SCAN single point with independent-particle optics (5 atoms, 360 k-points, 123 bands, k·p interpolation between the k-points): 65 s on 4 vCPUs (AMD EPYC)."]}}